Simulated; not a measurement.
{"formula": "MgTi8O16", "space_group": "P1", "property": "refractive index and optical absorption", "method": {"name": "r²SCAN+U by independent particles, moved to HSE06's gap, without excitons, local fields, phonons or spin–orbit coupling", "program": "dft", "known_error": "We have no test on magnets, and in our tests on 54 other crystals with direct gaps over 1.2 eV, it missed the refractive index measured below the gap by 3% on average."}, "notes": ["HSE06 can hold up moments and open a false gap in a compound that is really a metal, as many with one d electron or a mixed valence are.", "The onsets share the error of HSE06's gap. In our tests on seven magnetic oxides of Ti or V, HSE06's gap was 0.9 to 2.2 eV wider than the measured one.", "Coordinates of k are in the reciprocal axes of the conventional cell.", "The remaining notes are on the crystal's structure and ground state.", "r²SCAN+U can choose the wrong magnetic order, or give one to a crystal that really has none.", "A U can give moments to a compound with one d electron that really has none, as it does the metal SrVO₃, and VO₂, whose ions really pair.", "With a U, an order of the d orbitals can distort a crystal far more than it really does."], "caution": "Some of these results are doubtful; see the notes after them.", "values": {"refractive_index_at_long_wavelengths": 2.46, "electronic_permittivity": 6.07, "refractive_index_at_589_nm": 2.01, "refractive_index_at_589_nm_by_polarisation": {"at 40° from c": 1.9, "at 33° from b": 1.99, "at 24° from a": 2.16}, "birefringence_at_long_wavelengths": 0.207, "birefringence_at_589_nm": 0.261, "abbe_number": null, "onset_of_direct_absorption_at_1_per_μm_eV": 1.3, "onset_above_band_gap_eV": 0.13, "onset_of_direct_absorption_at_10_per_μm_eV": 1.49, "direct_absorption_at_589_nm_per_μm": 11, "efficiency_of_an_ideal_solar_cell_0.5_μm_thick_by_direct_absorption_percent": 28.4}, "structure": {"cell": {"a": 5.301, "b": 5.577, "c": 9.343, "alpha": 88.4, "beta": 87.05, "gamma": 89.23}, "sites": [["Mg", "1a", 0, 0, 0], ["Ti", "1a", 0.1116, 0.5708, 0.8525], ["Ti", "1a", 0.1305, 0.0995, 0.6207], ["Ti", "1a", 0.3727, 0.6053, 0.3772], ["Ti", "1a", 0.4161, 0.1143, 0.1404], ["Ti", "1a", 0.5861, 0.8914, 0.8542], ["Ti", "1a", 0.6309, 0.3956, 0.6218], ["Ti", "1a", 0.8732, 0.9076, 0.3763], ["Ti", "1a", 0.8865, 0.4327, 0.1435], ["O", "1a", 0.0388, 0.1024, 0.2146], ["O", "1a", 0.0505, 0.6103, 0.2676], ["O", "1a", 0.1642, 0.3379, 0.0019], ["O", "1a", 0.1714, 0.8462, 0.4812], ["O", "1a", 0.3182, 0.3591, 0.5041], ["O", "1a", 0.3301, 0.8578, 0.9998], ["O", "1a", 0.4471, 0.6166, 0.7724], ["O", "1a", 0.4521, 0.1107, 0.7311], ["O", "1a", 0.5484, 0.3977, 0.2266], ["O", "1a", 0.5539, 0.9003, 0.266], ["O", "1a", 0.6719, 0.6559, 0.4816], ["O", "1a", 0.6765, 0.1565, 0.002], ["O", "1a", 0.8195, 0.1445, 0.504], ["O", "1a", 0.8353, 0.666, 0.9997], ["O", "1a", 0.9559, 0.3877, 0.7297], ["O", "1a", 0.9572, 0.8925, 0.787]], "relaxed_in": "r²SCAN+U (U = 1.4 eV on Ti)", "starting_structure": "a calculated one from the Materials Project"}, "ground_state": {"method": "r²SCAN+U", "program": "dft", "energy_above_hull_meV_per_atom": 57, "magnetic_order": "ferromagnetic", "kind_of_order_is_decided_in_this_method": false}, "notes_on_the_results": {"notes": ["Every transition is moved up by 0.64 eV, which makes the least direct gap 1.27 eV, as in HSE06. The band gap in HSE06 is 1.18 eV, and without phonons nothing is absorbed between the two.", "The transition across r²SCAN+U's least direct gap, at a point near k = (−0.19, 0.41, 0.02), is weak: its Kane energy 2|p|²/m is 0.03 eV, as a mean over polarisations. No transition at that point up to 3.0 eV higher has a mean Kane energy of 1 eV.", "Some polarisation reaches 1 per μm at 1.27 eV, and at 1.37 eV all of them do, a spread of 0.09 eV. The first polarisation lies at 8° from c and the last at 19° from a, 82° apart.", "Up to 8 eV, the mean ε₂, smoothed by 0.1 eV, has peaks of 4.4 at 1.6 eV and 7.5 at 5.7 eV.", "Light of 589 nm lies above the direct gap, so the index there is the real part of a complex one, which we haven't tested and which can change fast with the wavelength. The mean index doesn't rise from 656 nm to 486, where it is 2.17 and 2.07, so it has no Abbe number.", "Sunlight (AM1.5G) offers 41.2 mA/cm² above the band gap of 1.18 eV, of which a film 500 nm thick on a mirror, with no reflection at its front, absorbs 35.1 by direct transitions. With only the radiative loss of a perfect absorber with that gap, a film's efficiency would be 28.4%. That is as uncertain as the absorption near the edge.", "The shift exceeds the gap that it corrects, so the strength of the absorption near the edge is uncertain. Where that absorption is strong, the index is uncertain too, even at long wavelengths. In a magnet one shift for all transitions is crude, and those within an ion's own shell, which colour many such crystals, are missing.", "The remaining notes are on the crystal's structure and ground state.", "The crystal's relaxation began in space group P-1 with 25 atoms in the primitive cell, and didn't keep that symmetry.", "The magnetic order is undecided, since the lowest states are too close to rank with confidence."]}, "run_times": {"this_property": ["HSE06 single point with band energies (25 atoms, 32 k-points, bands at 6 k-points, spin-polarised): 2.2 min on 16 vCPUs (AMD EPYC).", "r²SCAN+U single point with independent-particle optics (25 atoms, 147 k-points, 207 bands, k·p interpolation between the k-points, spin-polarised): 3.4 min on 16 vCPUs (AMD EPYC).", "r²SCAN+U single point with independent-particle optics (25 atoms, 147 k-points, 1 k-point for the optics, 71 empty bands, spin-polarised): 2.9 min on 16 vCPUs (AMD EPYC).", "Together these used 2.3 vCPU-hours."]}}